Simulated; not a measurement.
{"fragment": "NO", "formula": "NO", "face": "PtSi(011)", "about": "Part of a network of reactions for the thermal atomic layer deposition of PtSi on itself. The slab was cut from the crystal at rev-vdW-DF2's lattice (a = 5.657, b = 3.626, c = 5.967 Å), and is 8.2 Å thick, with its lowest 50% of atoms held and Si outermost. In rev-vdW-DF2 it had the lowest surface energy of 37 endings of 9 low-index faces that aren't polar, each in its smallest cell, at chemical potentials midway between those of the film's equilibria with its two neighbouring solids. In rev-vdW-DF2's tests of this slab with Cl, CO and an adatom, a finer k-mesh than the energies' moved an energy of adsorption by up to 0.02 eV (1.4%), and more held layers by 0.11 eV (9.7%), where the percentages are of those energies' mean size.", "method": "Plane-wave PAW DFT. rev-vdW-DF2 made the structures and vibrations, from starts that learned potentials proposed, and r²SCAN+rVV10, optB88-vdW and RPBE are single points on those structures. optB88-vdW is close kin to rev-vdW-DF2, so their agreement shows little, and RPBE has no dispersion, so it binds large fragments too weakly. A star marks what is adsorbed. Each fragment is alone in its cell on a clean face, where a film that grows is crowded and rough. Energies are electronic, with no zero-point energy unless they say so. The slab is Pt48Si48, with its lowest 48 atoms held, in a cell of 1.58 nm² by 22.5 Å, with a dipole correction. Its k-mesh is 2×2 shifted for structures and 2×2 shifted for energies, which are extrapolated from a Gaussian smearing of 0.2 eV. Each energy had a search for lower electronic states. rev-vdW-DF2's also tested for a magnet, and the other methods have spin only where it found one. Free molecules and solids were relaxed in rev-vdW-DF2 too, in cells and meshes of their own, and each method has one cutoff for them and the slab. Atoms count as bonded within 1.22 times the sum of their covalent radii plus 0.1 Å, and hollows of different stacking aren't told apart. Wavenumbers are with the slab held still, so by the reduced mass the stretch of a bond to one of its atoms is too low, by up to about half where that atom is much the lighter.", "search": "The learned potential PET-MAD relaxed 40 starts, which were made by docking it at random sites. It then tried 16 changes to the lowest. Another learned potential relaxed 48 more starts. DFT relaxed 5 of the proposed structures.", "known_errors": ["Against 9 binding energies of H, O and small molecules on Ru, Rh and Ir, derived from measurements, the mean absolute error was 0.33 eV (29% of the mean size) in rev-vdW-DF2, 0.49 (43%) in r²SCAN+rVV10, 0.33 (29%) in optB88-vdW and 0.29 (25%) in RPBE. In rev-vdW-DF2, all of them were too strong. RPBE's error is mostly that of NH₃ and two alkanes, which it binds too weakly or not at all. In rev-vdW-DF2, 7 differences between them of over 0.2 eV (0.61 on average) were 25% off, and 100% had the right sign. So rev-vdW-DF2 missed our pass mark (0.2 eV and 25%, with differences under 50% off and 85% right in sign). Trends between faces are barely tested. No measured case had a halogen, a precursor or a large ligand, or was on Mo or a compound.", "A random 75 early fragments were searched again, about three times as hard and from another seed. In rev-vdW-DF2 that found a state over 0.1 eV lower (3% of a mean formation energy) in 6 of them, by at most 0.8 eV. The larger ones among them had had about 50 to 65 starts on PET-MAD, where later ones have 112."], "adsorption_energy_eV": {"reaction": "NO(g) → NO*", "unpaired_electrons_in_the_gas": 1, "rev-vdW-DF2": -1.42, "r²SCAN+rVV10": -1.5, "optB88-vdW": -1.41, "RPBE": -0.83, "range": "0.67 eV, 52% of their mean size (0.09 eV without RPBE)", "signs": "agree"}, "formation_energy_eV": {"reaction": "NH3(g) + H2O(g) → NO* + 2.5 H2(g)", "rev-vdW-DF2": 2.8, "r²SCAN+rVV10": 2.96, "optB88-vdW": 2.69, "RPBE": 3.27, "range": "0.58 eV, 20% of their mean size (0.27 eV without RPBE)", "signs": "agree"}, "desorption": {"about": "Whole, by detailed balance with an ideal gas, assuming that every collision sticks with no barrier, on 15 sites a nm². It may react sooner. The adsorbate's atoms vibrate harmonically on a rigid slab, with imaginary modes and those under 50 cm⁻¹ raised to that, which understates the entropy of what is loosely bound.", "°C": [200, 300, 400], "rev-vdW-DF2_zero_point_change_on_adsorbing_eV": 0.04, "free_energy_of_adsorption_at_10_Pa_eV": {"rev-vdW-DF2": [-0.18, 0.08, 0.33], "r²SCAN+rVV10": [-0.26, 0.0, 0.25], "optB88-vdW": [-0.17, 0.09, 0.34], "RPBE": [0.41, 0.67, 0.92]}, "log10_rate_constant_per_s": {"rev-vdW-DF2": [2.3, 4.8, 6.6], "r²SCAN+rVV10": [1.4, 4.1, 6.0], "optB88-vdW": [2.4, 4.9, 6.6], "RPBE": [8.6, 10.0, 11.0], "range": [7.2, 5.9, 5.0], "range_without_RPBE": [1.0, 0.8, 0.6]}}, "in_rev-vdW-DF2": {"bonded": "N to 1 Pt and 1 Si; O to 1 Si", "bonds_to_the_slab_Å": {"N1–Si(s)": [1.82], "N1–Pt(s)": [2.32], "O2–Si(s)": [1.72]}, "own_bonds_Å": {"N1–O2": 1.48}, "bader_charge_e": -1.71, "bader_charges_e": {"N1": -0.76, "O2": -0.94}, "work_function_eV": {"clean": 5.07, "with_it": 5.31}, "d_band_centre_of_the_bonded_atoms_when_clean_eV": -3.52, "largest_move_of_a_slab_atom_Å": 0.22, "wavenumbers_cm-1": "152 280 331 505 567 688", "poses_and_their_eV_above_it_on_the_structures_mesh": [["N to 1 Pt and 1 Si; O to 1 Si", 0.0], ["N to 1 Pt and 1 Si; O to 1 Si", 0.15], ["N to 1 Si; O to 1 Si", 0.24]], "structure_Å": "N1 0.00 0.00 1.08; O2 -1.40 -0.31 1.43; Pt(s) 0.15 -0.86 -1.07; Si(s) 0.10 1.46 -0.01; Si(s) -2.05 -0.90 -0.05"}, "run_times": ["a search for a fragment's poses with the learned potential PET-MAD (98 atoms): 149 s on 16 vCPUs (AMD EPYC).", "relaxations with a learned potential, and not DFT (98 atoms): 8 s on one shared H100.", "rev-vdW-DF2 relaxation of a slab, 6 runs (96 to 98 atoms): 43 to 181 s each on 16 vCPUs (AMD EPYC, Intel Xeon).", "rev-vdW-DF2 single point on a slab, with a search for lower electronic states, 3 runs (96 to 98 atoms): 43 to 395 s each on 16 vCPUs (AMD EPYC, Intel Xeon).", "r²SCAN+rVV10 single point on a slab, with a search for lower electronic states, 2 runs (96 to 98 atoms): 111 to 204 s each on 16 vCPUs (AMD EPYC).", "optB88-vdW single point on a slab, with a search for lower electronic states, 2 runs (96 to 98 atoms): 54 to 166 s each on 16 vCPUs (AMD EPYC, Intel Xeon).", "RPBE single point on a slab, with a search for lower electronic states, 2 runs (96 to 98 atoms): 36 to 49 s each on 16 vCPUs (AMD EPYC, Intel Xeon).", "rev-vdW-DF2 force constants of an adsorbate by finite differences in the DFT code (98 atoms): 1,024 s on 16 vCPUs (Intel Xeon)."]}